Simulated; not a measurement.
{"formula": "Ca2RhSnO6", "space_group": "P2_1/c", "property": "refractive index and optical absorption", "method": {"name": "r²SCAN by independent particles, moved to HSE06's gap, without excitons, local fields, phonons or spin–orbit coupling", "program": "dft", "known_error": "We have no test on magnets, and in our tests on 54 other crystals with direct gaps over 1.2 eV, it missed the refractive index measured below the gap by 3% on average."}, "notes": ["Spin–orbit coupling, which is left out, may change the gap and this spectrum.", "The onsets share the error of HSE06's gap. In our one test on a magnet of a 4d or 5d metal HSE06's gap was about 2 eV wider than the measured one, and in 44 magnetic insulators of 3d metals it missed by 0.7 eV on average.", "The remaining notes are on the crystal's structure and ground state.", "The magnetic orders were compared without spin–orbit coupling, which is strong on Rh, and can change which is lowest.", "r²SCAN can choose the wrong magnetic order, or give one to a crystal that really has none."], "caution": "Some of these results are doubtful; see the notes after them.", "values": {"refractive_index_at_long_wavelengths": 2.59, "electronic_permittivity": 6.73, "refractive_index_at_589_nm": 2.03, "refractive_index_at_589_nm_by_polarisation": {"at 3° from c": 1.32, "along b": 1.45, "nearly perpendicular to the bc plane": 3.31}, "birefringence_at_long_wavelengths": 0.253, "birefringence_at_589_nm": 1.989, "abbe_number": null, "onset_of_direct_absorption_at_1_per_μm_eV": 1.77, "onset_above_band_gap_eV": 0.05, "onset_of_direct_absorption_at_10_per_μm_eV": 1.81, "direct_absorption_at_589_nm_per_μm": 44, "efficiency_of_an_ideal_solar_cell_0.5_μm_thick_by_direct_absorption_percent": 24.3}, "structure": {"cell": {"a": 5.423, "b": 5.648, "c": 9.408, "beta": 124.58}, "sites": [["Ca", "4e", 0.2336, 0.0575, 0.7497], ["Rh", "2a", 0, 0, 0], ["Sn", "2d", 0.5, 0, 0.5], ["O", "4e", 0.1412, 0.2006, 0.4458], ["O", "4e", 0.2471, 0.6965, 0.449], ["O", "4e", 0.3461, 0.037, 0.2444]], "relaxed_in": "r²SCAN", "starting_structure": "a calculated one from the Alexandria database"}, "ground_state": {"method": "r²SCAN", "program": "dft", "energy_above_hull_meV_per_atom": 51, "magnetic_order": "antiferromagnetic"}, "notes_on_the_results": {"notes": ["Every transition is moved up by 1.45 eV, which makes the least direct gap 1.77 eV, as in HSE06. The band gap in HSE06 is 1.72 eV, and without phonons nothing is absorbed between the two.", "The transition across r²SCAN's least direct gap is forbidden or nearly so: its Kane energy 2|p|²/m is under 0.01 eV. No transition at that point up to 3.0 eV higher has a mean Kane energy of 1 eV. But absorption is strong just above that gap, so the transition across the least direct gap doesn't describe the edge.", "The polarisations' onsets lie close together: their spread, from where one reaches 1 per μm to where all do, is 0.05 eV.", "Up to 9 eV, the mean ε₂, smoothed by 0.1 eV, has peaks of 13 at 1.9 eV, 3.9 at 3.6 eV and 5.9 at 6.0 eV.", "Light of 589 nm lies above the direct gap, so the index there is the real part of a complex one, which we haven't tested and which can change fast with the wavelength. The mean index doesn't rise from 656 nm to 486, where it is 4.06 and 1.76, so it has no Abbe number.", "Sunlight (AM1.5G) offers 21.9 mA/cm² above the band gap of 1.72 eV, of which a film 500 nm thick on a mirror, with no reflection at its front, absorbs 18.6. With only the radiative loss of a perfect absorber with that gap, a film's efficiency would be 24.3%. That is as uncertain as the absorption near the edge.", "The shift exceeds the gap that it corrects, so the strength of the absorption near the edge is uncertain. Where that absorption is strong, the index is uncertain too, even at long wavelengths. In a magnet one shift for all transitions is crude, and those within an ion's own shell, which colour many such crystals, are missing.", "HSE06 can hold up moments and open a false gap in a compound of a 4d or 5d metal that is really a metal, as many ruthenates and molybdates are.", "The remaining notes are on the crystal's structure and ground state.", "The ground state's band edges weren't searched for again with spin–orbit coupling, so its gap with that may be too wide.", "Without a U, the gap in r²SCAN of a compound with moments on an open d shell can be several times too narrow."]}, "run_times": {"this_property": ["HSE06 single point with band energies (40 atoms, 18 k-points, bands at 8 k-points, spin-polarised): 64 s on 32 vCPUs (AMD EPYC).", "r²SCAN single point with independent-particle optics (40 atoms, 210 k-points, 105-point k-mesh for the optics, 342 bands, k·p interpolation between the k-points, spin-polarised): 3.1 min on 16 vCPUs (AMD EPYC).", "r²SCAN single point with independent-particle optics (40 atoms, 210 k-points, 1 k-point for the optics, 105 empty bands, spin-polarised): 2.7 min on 16 vCPUs (AMD EPYC).", "Together these used 2.1 vCPU-hours."]}}